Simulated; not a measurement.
{"formula": "Be2Si2As3P", "space_group": "C2", "property": "point defect", "of": {"defect": "interstitial H"}, "method": {"name": "r²SCAN supercell at one k-point, searched from several starting structures in PBEsol, corrected for its size, and set against HSE06's band edges", "program": "VASP 6.6.1, with our DFT code for the band edges and the permittivity, and pydefect 0.10.1 for the correction", "known_error": "Hydrogen's levels were 0.07 eV from measured ones on average in eight semiconductors; formation energies were 0.5 eV off for Schottky and Frenkel pairs, nearly all in halides, and a like calculation of neutral oxygen vacancies was 0.8 eV off."}, "notes": ["Charges from +1 to −1 were calculated, in a supercell of 48 atoms whose images lie 9.9 Å apart. There, at one mean-value k-point, away from Γ, VASP relaxed eleven defect structures with PBEsol, and then, with r²SCAN, the best at each charge that the defect held. A relaxation stops, often at its first step in the second functional, once it is predicted to gain under 4 meV more in the first or 8 meV in the second, and that gain is counted. One that runs out of steps may have up to 50 meV left. The size correction (after Kumagai and Oba) uses a static permittivity of 10.3 to 10.7 by axis.", "H₂ is taken as no richer than at 1000 K and 1 bar, and all else is at 0 K.", "Only its likeliest places were calculated, so a lower one may have been missed. Only the nearest neighbours are listed, so longer bonds may be left out.", "The remaining notes are on the crystal's structure and ground state.", "The gap in r²SCAN is typically 20 to 30% too narrow, by our tests."], "structure": {"cell": {"a": 11.766, "b": 5.283, "c": 5.275, "beta": 116.52}, "sites": [["Be", "4c", 0.1219, 0, 0.8638], ["Si", "4c", 0.1232, 0.5138, 0.379], ["As", "2a", 0, 0.2419, 0], ["As", "4c", 0.25, 0.2577, 0.7682], ["P", "2b", 0, 0.7697, 0.5]], "relaxed_in": "r²SCAN", "starting_structure": "a calculated one from the Open Quantum Materials Database"}, "values": {"host_band_gap_eV": 1.6, "stable_charges": [1, -1], "transition_levels": [{"charges": "+1/-1", "above_valence_band_eV": 0.97, "below_conduction_band_eV": 0.63}], "formation_energy_with_fermi_level_at_valence_band_top_eV": {"+1": 1.19, "-1": 3.14}, "formation_energy_with_fermi_level_in_mid_gap_eV": 1.99, "growth_for_these_energies": {"favours_the_defect": "most", "chemical_potentials_from_elements_at_0_K_eV": {"H": -0.71}, "in_equilibrium_with": ["H₂ gas at 1000 K and 1 bar"]}}, "ground_state": {"method": "r²SCAN", "program": "our DFT code", "energy_above_hull_meV_per_atom": 4, "magnetic_order": "none"}, "notes_on_the_results": {"notes": ["Aligned by the mean electrostatic potential, HSE06's valence-band top lies 0.26 eV below r²SCAN's, and its conduction-band bottom 0.09 eV above r²SCAN's, whose gap is 1.25 eV with the supercell's settings. Unless it is said below, a deep level stays put while those edges move, so its depth changes by that edge's shift.", "The level (+1/−1) takes more than one electron at once (negative U), and there the charge 0 lies 0.58 eV higher by a hydrogen-like estimate.", "At a charge of +1, it has 1 P at 1.42 Å and 1 Be at 1.66 Å. At a charge of −1, it has 2 Si at 1.71 to 1.87 Å."]}, "run_times": {"this_property": ["Our DFT code, r²SCAN single point (8 atoms, 60 k-points): 9 s on 4 vCPUs (AMD EPYC).", "Our DFT code, HSE06 single point with band energies, 2 runs (8 atoms, 5×5×5 k-mesh, bands at 1 k-point): 63 to 67 s each on 16 vCPUs (AMD EPYC).", "Our DFT code, r²SCAN single point with band energies (8 atoms, 128 k-points, bands at 4 k-points): 13 s on 4 vCPUs (AMD EPYC).", "Our DFT code, r²SCAN DFPT Γ-point phonons, permittivity and Born charges with their ground state (8 atoms, 147 k-points, 9×9×9 k-mesh for the density and further k-points of its own for the field's response): 96 s on 16 vCPUs (AMD EPYC).", "pydefect, finite-size charge corrections, 11 runs: 1 to 3 s each on 4 vCPUs, summing to 22 s.", "Its runs, timed or not, include those on the perfect crystal, and any on an element, but not those behind its hull of competing phases."]}}